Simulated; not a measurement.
{"formula": "ZnNbF6", "space_group": "P-1", "property": "magnetic ground state among collinear orders", "method": {"name": "r²SCAN", "program": "dft", "known_error": "On insulators without a U in our tests, it told rightly whether a magnet has a net moment or is an antiferromagnet in 124 of 135, missed measured ordered moments by 0.4 μB on average, and gave an order to 9 of 22 that really have none. Its competing phases and elements may have used any of our builds. Put on one zero, their energies agreed within 0.13 meV per atom in nine of ten, but about one magnetic run in fifty ended in another state."}, "notes": ["The moments are spins alone, and a site's is that within a sphere whose radius is about 0.4 of its atom's shortest bond. That holds only a third to three quarters of a 4d or 5d ion's spin."], "caution": "Some of these results are doubtful; see the notes after them.", "structure": {"cell": {"a": 5.103, "b": 5.169, "c": 5.459, "alpha": 63.91, "beta": 64.58, "gamma": 61.88}, "sites": [["Zn", "1a", 0, 0, 0], ["Nb", "1h", 0.5, 0.5, 0.5], ["F", "2i", 0.1434, 0.3682, 0.7448], ["F", "2i", 0.2515, 0.8767, 0.2556], ["F", "2i", 0.363, 0.7434, 0.7594]], "relaxed_in": "r²SCAN", "starting_structure": "a calculated one from the Alexandria database"}, "values": {"magnetic_order": "ferromagnetic", "kind_of_order_is_decided_in_this_method": false, "net_moment_μB_per_formula_unit": 1.0, "magnetisation_T": 0.11, "site_moments_μB": {"Nb": 0.49}, "list_of_orders_from_another_structure_or_filling": [{"order": "spins opposed in 2/3 of the Nb–Nb pairs at 5.14 Å and 1/3 at 5.57 Å", "energy_meV_per_magnetic_atom": -133}, {"order": "spins opposed in 2/3 of the Nb–Nb pairs at 5.14 Å and 2/3 at 5.57 Å", "energy_meV_per_magnetic_atom": -132}, {"order": "spins opposed in 2/3 of the Nb–Nb pairs at 5.14 Å and half at 5.57 Å", "energy_meV_per_magnetic_atom": -132}, {"order": "parallel spins", "energy_meV_per_magnetic_atom": 0}]}, "ground_state": {"method": "r²SCAN", "program": "dft", "energy_above_hull_meV_per_atom": 20}, "notes_on_the_results": {"notes": ["By their coarse meshes of k-points, the list's energies can be several meV off.", "The crystal's relaxation began in space group R-3 with 8 atoms in the primitive cell, and didn't keep that symmetry.", "The magnetic order is undecided, since the lowest states are too close to rank with confidence. One of them has opposed spins and no net moment, and the values are for another.", "No state is clearly lower than this one, of those found from eight collinear starts. The list's distances and energies, per Nb, are from rougher runs with fewer k-points, on the structure to which parallel spins first relaxed. With the two compared states relaxed and with the full k-points, the best other state lies 0.3 meV per Nb lower. That is so slight that parallel spins are shown by convention. The list leaves out further states, from +4.4 up. In the list, the state at 0 is a metal.", "The starting structure's symmetry leaves electrons in a partly filled degenerate level, so strains that split it were tried too, and led to this state.", "Parallel spins gain 171 meV per Nb on leaving the crystal's symmetry, under which the electrons share a degenerate level's orbitals equally. That comes from filling some of those orbitals rather than others, together with the distortion, and mostly from the filling if the atoms hardly move.", "The list is from before parallel spins gained 171 meV per Nb, so its differences hold much of that gain, and aren't couplings of the spins.", "Without a U, the gap in r²SCAN of a compound with moments on an open d shell can be several times too narrow."]}}